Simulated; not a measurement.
{"formula": "YSc2", "space_group": "Cm", "property": "orbital make-up of the electronic states", "method": {"name": "r²SCAN, with Löwdin's projections of the states", "program": "our DFT code", "known_error": "In our tests on 61 crystals, our DFT code and VASP agreed within 0.05 eV on a centre and 1 point on a share nine times in ten, but another choice of orbitals often changes a share by 10 to 60% of itself, and typically moves a centre by 0.1 eV, or by 0.3 for an early metal's d and 0.7 for a metal's p."}, "notes": ["Our DFT code projects the states on free atoms' orbitals, made orthogonal by Löwdin's method, and our own script averages over energy, so counts and shares are approximate.", "A shell's centre is the mean energy of the middle 80% of its filled states, over all its element's atoms, and its marks are the means around their 10% and 90% points. Its count includes its share of the bonds, so a formally empty shell has one too.", "Energies are from the Fermi level, and states are counted down to −17 eV. A shell may have gaps between its marks, so its centre is a mean and needn't be a level. Weight in a distant band can pull a mark far out, and the centre too.", "Densities of states are of both spins, and are converged to about 5%, except beside narrow peaks and in dips. Those at the Fermi level are averaged over about 0.1 eV, so beside a steep edge they take in its tail.", "The rest of the states lies in shells that aren't named, such as most elements' outer s, or in no orbital, as between the atoms. Most metals' empty p shells aren't projected on, so their neighbours' counts and shares take in part of that weight.", "The d shells of Y and Sc are wide enough to take in part of the neighbours' states, so their weight in the filled states and at the Fermi level can be too high.", "The remaining notes are on the crystal's structure and ground state.", "r²SCAN can give a metal moments that are too large, or that the real one lacks, and can choose the wrong order."], "caution": "The crystal's structure or ground state is in some doubt; see the notes after the results.", "values": {"filled_shells": {"Y 4d": {"electrons_per_atom": 2.3, "centre_eV": -1.1, "lower_mark_eV": -2.3, "upper_mark_eV": -0.3}, "Sc 3d": {"electrons_per_atom": 1.8, "centre_eV": -0.89, "lower_mark_eV": -2.0, "upper_mark_eV": -0.2}}, "states_at_the_fermi_level_per_eV_per_atom": 0.88, "mean_states_per_eV_per_atom_in_ranges_from_the_fermi_level": {"−1.5 to 0 eV": 1.2, "−0.3 to 0 eV": 0.91, "0 to 0.3 eV": 0.97, "0 to 1.5 eV": 1.69}, "shares_at_the_fermi_level_percent": {"Sc 3d": 60, "Y 4d": 29, "the rest": 11}, "states_at_the_fermi_level_per_eV_per_atom_of_its_element": {"Y 4d": 0.76, "Sc 3d": 0.79}}, "structure": {"cell": {"a": 12.521, "b": 3.418, "c": 8.074, "beta": 104.95}, "sites": [["Y", "2a", 0, 0, 0], ["Y", "2a", 0.3278, 0, 0.656], ["Sc", "2a", 0.0538, 0, 0.5966], ["Sc", "2a", 0.3813, 0, 0.2725], ["Sc", "2a", 0.6625, 0, 0.3249], ["Sc", "2a", 0.7198, 0, 0.941]], "relaxed_in": "r²SCAN", "starting_structure": "a calculated one from the Alexandria database"}, "ground_state": {"method": "r²SCAN", "program": "our DFT code", "energy_above_hull_meV_per_atom": 49, "magnetic_order": "ferromagnetic", "kind_of_order_is_decided_in_this_method": false}, "notes_on_the_results": {"notes": ["Within 1.5 eV of the Fermi level the density of states, per eV and atom and averaged over about 0.1 eV, is highest (2.37) at +1.30 eV. Within 1.5 eV of the Fermi level it is lowest (0.85) at the lower end of that range.", "The remaining notes are on the crystal's structure and ground state.", "Another structure of this formula, one from Alexandria in space group C2/m, lies 11 meV per atom below the crystal.", "The magnetic order is undecided, since the lowest states are too close to rank with confidence."]}, "run_times": {"this_property": ["Our DFT code, r²SCAN single point with density of states (6 atoms, 605 k-points, 3,600-point k-mesh for the density of states, spin-polarised): 4.1 min on 16 vCPUs (Intel Xeon)."]}}